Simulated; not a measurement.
{"formula": "RaY2NiO5", "space_group": "Immm", "property": "effective masses", "method": {"name": "r²SCAN+U without spin–orbit coupling or phonons, as the bare bands' conductivity masses, averaged over each edge's carriers at 300 K", "program": "The DFT code and BoltzTraP2 26.3.1", "known_error": "We have no test on magnets, whose masses depend strongly on the functional and the U."}, "notes": ["A carrier's mass is the harmonic mean over directions.", "The distance to the next band is the least at one k-point, among the states within 0.1 eV of the edge.", "The moments are held in their order, which a real crystal may have lost at 300 K. Another order, even of nearly the same energy, can halve or double a heavy mass.", "These masses can depend strongly on the U, and with the same U two codes differed by a quarter in one of our tests. Real carriers in such a crystal may hop as small polarons, which are left out.", "The remaining notes are on the crystal's structure and ground state.", "Nearly all the compounds of Ra from which the hull is built are copies of like elements' compounds, so a missing competing phase is likelier than usual.", "In our tests on oxides of divalent Mn or Ni, the gap in r²SCAN with a U was mostly too narrow, by up to 1.8 eV.", "r²SCAN+U can choose the wrong magnetic order, or give one to a crystal that really has none."], "values": {"electron_mass_mₑ": 0.78, "electron_masses_by_direction_mₑ": {"along c": 0.56, "along a": 0.96, "along b": 0.98}, "electron_density_of_states_mass_mₑ": 0.78, "effective_density_of_conduction_states_at_300_K_per_cm3": 1.7e+19, "distance_to_the_next_conduction_band_of_its_spin_eV": 0.39, "hole_mass_mₑ": 1.5, "hole_masses_by_direction_mₑ": {"along a": 0.7, "along c": 2.7, "along b": 7.2}, "hole_density_of_states_mass_mₑ": 2.3, "effective_density_of_valence_states_at_300_K_per_cm3": 8.7e+19, "distance_to_the_next_valence_band_of_its_spin_eV": 0.29}, "structure": {"cell": {"a": 3.798, "b": 5.823, "c": 11.377}, "sites": [["Ra", "2a", 0, 0, 0], ["Y", "4j", 0.5, 0, 0.2966], ["Ni", "2c", 0.5, 0.5, 0], ["O", "2d", 0.5, 0, 0.5], ["O", "8l", 0, 0.2372, 0.3491]], "relaxed_in": "r²SCAN+U (U = 2.4 eV on Ni)", "starting_structure": "a guess, made by putting other elements into another crystal's structure, with its cell estimated from like compounds, by learned potentials and a fit to DFT's volumes"}, "ground_state": {"method": "r²SCAN+U", "program": "dft", "energy_above_hull_meV_per_atom": 0, "magnetic_order": "antiferromagnetic"}, "notes_on_the_results": {"notes": ["The magnetic cell is twice as large as the crystal's primitive cell. That folds the bands, so the next band can be the same one, brought from another wavevector."]}, "run_times": {"this_property": ["r²SCAN+U single point with band energies, 5 runs (18 atoms, 200 k-points, spin-polarised): from 43 s (bands at 72 k-points) to 1.8 min (bands at 261 k-points) on 16 vCPUs (Intel Xeon), summing to 6.6 min.", "BoltzTraP2, band interpolation and Boltzmann transport (18 atoms, 10 bands, 575 irreducible k-points): 7 s on 4 vCPUs (AMD EPYC).", "Together these used 1.8 vCPU-hours."]}}